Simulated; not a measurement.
{"step": "H in the O vacancy + H on a nearby anion → the vacancy + H₂, in a cell of charge +2", "site": "a vacancy of O", "place": "1.9 Å into the amorphous HfO₂ from interface 1, amorphous InGaZnO₄ under amorphous HfO₂", "stack": "amorphous HfO₂ on amorphous InGaZnO₄", "series": ["the reactions of one O vacancy (at O193, a vacancy of O) in a stack of amorphous HfO₂ on amorphous InGaZnO₄, by the reagent", "the step H in the O vacancy + H on a nearby anion → the vacancy + H₂, in a cell of charge +2, at the O vacancy of amorphous HfO₂ in a stack of amorphous HfO₂ on amorphous InGaZnO₄, by its depth at interface 1, amorphous InGaZnO₄ under amorphous HfO₂", "H in the O vacancy + H on a nearby anion → the vacancy + H₂, in a cell of charge +2, at the vacancy that O193 leaves in a stack of amorphous HfO₂ on amorphous InGa₃Zn₂O₈, and in stacks made from the same glass, by the channel's share of In among In and Ga"], "model": "The clean cell has 260 atoms and is 11.0 × 11.0 Å in the plane. It repeats 14 Å of amorphous InGaZnO₄ and 12 Å of amorphous HfO₂, with no vacuum. The periodic stack has 14 Å of amorphous InGaZnO₄ and 12 Å of amorphous HfO₂, with two abrupt interfaces and no hydrogen. Both glasses were melted and quenched together, with walls to keep their cations from mixing, on the learned potential NEP89, and then annealed on the learned potential PET-MAD, while a restraint kept the layers from polarising along the normal. This one was chosen from 8 that r²SCAN relaxed, by their energies, gaps, built-in fields and odd coordinations. r²SCAN aged it by keeping whichever of 280 local disturbances lowered it, and relaxed its atoms and its period at a fixed area. It is one model of many possible local structures.", "method": "Plane-wave PAW DFT in our DFT code, with waves that fade out about a cutoff of 510 eV and end at 561, the one k-point (¼, ¼, ¼) and 0.01 eV of Gaussian smearing. A model of springs sketched routes for this step, with its possible partners and the sides from which they meet. A learned potential followed those, and proposed 4 routes. The meta-GGA r²SCAN took a single point at each one's top, and relaxed the ends of the lowest 3, with all atoms free in a fixed lattice. It ran a climbing-image nudged elastic band of five inner images on 2 of them, and the one with about the lowest top is given, with a preference for the named bonds and for low ends. The screened hybrid HSE06 then relaxed that route's ends and band again. The values in the double range-separated hybrid HISS are single points on HSE06's structures. A charge's periodic images are removed by this study's own solution of Komsa and Pasquarello's model for layered dielectrics. A band edge is the bulk's in the same functional, lined up by the potential in its layer. Every functional's start, top and end were solved with a search for lower electronic states. This is one step at one site of one model, and another mechanism can be lower. The energies have no vibrations, tunnelling or temperature.", "known_errors": "Against 10 measured activation energies of H₂'s reaction with dangling bonds and of the H's loss, with zero-point terms, HSE06 was 0.35 eV off on average (16% of their size). That missed our marks, but beat predicting no change between like cases. The others' mean misses were: HISS 0.36 eV (17%), r²SCAN 0.39 eV (18%). At the Si and Ge of a channel, its barriers counted from H₂ in the gas were on average 0.33 eV too low (21%), and its energies to free an H atom 0.48 eV too high (18%). Some of the measured barriers count from H₂ dissolved in the oxide, which could move that first error by 0.1 eV (6%) either way. Those are all in Si, SiGe, SiC or SiO₂, and no other material's, passivant's or step's energy was checked. In 162 cases drawn at random, a wider search from another seed found a top over 0.1 eV lower in r²SCAN for 11, by up to 1.05 eV (65% of its barrier). In 124 cases, VASP's r²SCAN barrier on the same structures differed by 0.01 eV on average (0.9%).", "notes": ["In r²SCAN another route's start, with the reactants placed otherwise, lies 0.82 eV under this one's, so the barrier from there is that much higher."], "conventions": "The reaction energy is the end's less the start's. Each is this route's own local minimum, with the reactants or the products side by side, and their lowest form can lie well under it. Atoms keep their numbers in the clean stack, but for added ones and the site's own H, which follow those, and z runs across the layers. Each near atom is given in one periodic image, so a bond may cross the cell's edge. An IAO charge is an atom's charge in our DFT code's intrinsic atomic orbitals. This thin cell's gap is wider than the bulk's, so it can hold a carrier on atoms that it would leave in a thick layer.", "bonds_in_HSE06": {"broken": ["Hf144–H261", "Hf178–H261", "O190–H262"], "formed": ["H261–H262"]}, "barrier_eV": {"HSE06": 0.55, "HISS": 0.62, "r²SCAN": 0.46}, "reverse_barrier_eV": {"HSE06": 0.44, "HISS": 0.52, "r²SCAN": 0.44}, "reaction_energy_eV": {"HSE06": 0.11, "HISS": 0.1, "r²SCAN": 0.02}, "agreement_of_the_functionals": {"spread_of_the_barrier": "0.16 eV, or 29% of HSE06's barrier", "all_give_the_reaction_energy_one_sign": true}, "paths": {"HSE06": {"distance_along_it_angstrom": [0.0, 0.47, 0.88, 1.28, 1.79, 2.32, 2.87], "uncorrected_energy_eV": [0.0, 0.03, 0.16, 0.54, 0.25, 0.13, 0.09], "lengths_angstrom": {"Hf144–H261": [2.04, 2.04, 2.11, 2.25, 2.45, 2.84, 3.27], "Hf178–H261": [2.02, 2.03, 2.1, 2.32, 2.42, 2.52, 2.56], "Hf179–H261": [2.72, 2.83, 2.98, 2.96, 3.14, 3.4, 3.44], "O190–H262": [0.97, 0.98, 1.0, 1.33, 1.83, 2.06, 2.29], "H261–H262": [1.87, 1.64, 1.37, 0.92, 0.76, 0.75, 0.75]}}, "r²SCAN": {"distance_along_it_angstrom": [0.0, 0.61, 1.19, 1.62, 2.04, 2.37, 2.81], "uncorrected_energy_eV": [0.0, 0.06, 0.45, 0.2, 0.06, 0.02, -0.01], "lengths_angstrom": {"Hf144–H261": [2.04, 2.05, 2.24, 2.39, 2.65, 2.94, 3.25], "Hf178–H261": [2.01, 2.04, 2.31, 2.41, 2.48, 2.49, 2.56], "Hf179–H261": [2.74, 2.88, 2.93, 3.06, 3.3, 3.41, 3.44], "O190–H262": [0.98, 0.99, 1.31, 1.76, 1.97, 2.08, 2.3], "H261–H262": [1.9, 1.55, 0.94, 0.77, 0.75, 0.75, 0.75]}}}, "hydrogen's_vibrations_in_r²SCAN": {"moving_atoms_with_all_others_held": ["H261", "H262"], "harmonic_modes_per_cm": {"start": [623, 850, 885, 1177, 1400, 3473], "top": ["545i", 615, 783, 1266, 1293, 1913], "end": [292, 425, 512, 543, 652, 4229]}, "zero_point_energy_to_add_eV": {"barrier": {"H": -0.157, "D": -0.111}, "reverse_barrier": {"H": -0.048, "D": -0.034}, "reaction_energy": {"H": -0.109, "D": -0.077}}}, "rates": {"about": "Estimates as (kT/h) exp(−barrier/kT), with any zero-point term above, and with no entropy or tunnelling. They are for atoms that already lie as at that end, so the supply of a reactant isn't in them. A barrier under 0.15 eV has none, nor has a path with no top between its ends, or an end that is held or that lies over a dip. The isotope ratio is from the harmonic partition functions of the modes above. An error of 0.1 eV is a factor of 18 at 125 °C, and of 6 at 400 °C.", "forward at 125 °C": {"log10_per_second": {"HSE06": 7.9, "HISS": 7.1, "r²SCAN": 9.1}, "spread_in_decades": 2.0, "rate_over_that_with_D_for_every_moving_H": 4.0}, "forward at 400 °C": {"log10_per_second": {"HSE06": 10.2, "HISS": 9.7, "r²SCAN": 10.9}, "spread_in_decades": 1.2, "rate_over_that_with_D_for_every_moving_H": 2.4}, "reverse at 125 °C": {"log10_per_second": {"HSE06": 8.0, "HISS": 6.9, "r²SCAN": 8.0}, "spread_in_decades": 1.1, "rate_over_that_with_D_for_every_moving_H": 2.5}, "reverse at 400 °C": {"log10_per_second": {"HSE06": 10.2, "HISS": 9.6, "r²SCAN": 10.2}, "spread_in_decades": 0.6, "rate_over_that_with_D_for_every_moving_H": 2.2}}, "electrons_in_HSE06": {"gap of amorphous InGaZnO₄, eV": 2.62, "start": {"iao_charges": {"H261": -0.31, "H262": 0.4, "Hf178": 1.48, "Hf144": 1.49, "Hf179": 1.54, "O190": -0.79}, "localised orbitals over the valence edge of amorphous InGaZnO₄": [{"eV": 5.34, "spin": "both", "filling": 0.0, "largest_shares": {"Hf178": 0.14, "Hf144": 0.09, "Hf179": 0.07, "H261": 0.06}}]}, "top": {"iao_charges": {"H261": -0.23, "H262": 0.24, "Hf178": 1.52, "Hf144": 1.54, "Hf179": 1.53, "O190": -0.8}}, "end": {"iao_charges": {"H261": 0.08, "H262": -0.03, "Hf178": 1.53, "Hf144": 1.57, "Hf179": 1.51, "O190": -0.81}, "localised orbitals over the valence edge of amorphous InGaZnO₄": [{"eV": 5.52, "spin": "both", "filling": 0.0, "largest_shares": {"Hf178": 0.09, "Hf144": 0.05, "In23": 0.04, "In33": 0.04}}]}}, "ends_in_HSE06": {"start": [{"atom": "H261", "bonds_angstrom": {"Hf178": 2.021, "Hf144": 2.045}, "bond_angles_degrees": [108.0]}, {"atom": "H262", "bonds_angstrom": {"O190": 0.972}}, {"atom": "Hf178", "bonds_angstrom": {"O88": 1.99, "H261": 2.021, "O137": 2.056, "O117": 2.122, "O113": 2.209, "O97": 2.224, "O242": 2.371}}, {"atom": "Hf144", "bonds_angstrom": {"H261": 2.045, "O237": 2.069, "O91": 2.077, "O113": 2.128, "O195": 2.137, "O128": 2.147, "O212": 2.228}}, {"atom": "Hf179", "bonds_angstrom": {"O128": 2.063, "O187": 2.069, "O127": 2.101, "O97": 2.2, "O190": 2.211, "O129": 2.215, "O140": 2.303}}, {"atom": "O190", "bonds_angstrom": {"H262": 0.972, "Hf179": 2.211, "Hf168": 2.216, "Hf171": 2.583}, "bond_angles_degrees": [98.3, 107.2, 108.4, 113.3, 114.1, 115.2]}], "end": [{"atom": "H261", "bonds_angstrom": {"H262": 0.753}}, {"atom": "H262", "bonds_angstrom": {"H261": 0.753}}, {"atom": "Hf178", "bonds_angstrom": {"O88": 1.982, "O137": 1.994, "O117": 2.115, "O113": 2.141, "O97": 2.183, "O242": 2.404}}, {"atom": "Hf144", "bonds_angstrom": {"O237": 2.058, "O128": 2.059, "O91": 2.062, "O195": 2.066, "O113": 2.112, "O212": 2.174}}, {"atom": "Hf179", "bonds_angstrom": {"O190": 2.023, "O128": 2.092, "O127": 2.108, "O187": 2.15, "O129": 2.203, "O97": 2.236, "O140": 2.275}}, {"atom": "O190", "bonds_angstrom": {"Hf179": 2.023, "Hf168": 2.112, "Hf171": 2.243}, "bond_angles_degrees": [105.6, 119.4, 119.6]}]}, "near_atoms_in_HSE06_angstrom": {"start": {"H262": [0.2, 0.75, -0.09], "H261": [0.01, -1.08, -0.41], "O190": [0.58, 1.06, 0.75], "Hf179": [1.81, -0.59, 1.57], "O128": [2.39, -1.19, -0.32], "Hf144": [1.17, -1.33, -2.08], "Hf168": [-1.09, 1.72, 2.05], "O73": [-2.52, 1.02, 0.76], "O237": [0.32, 0.46, -2.67], "O97": [0.86, -2.57, 1.39], "Hf178": [-0.86, -2.86, 0.01], "O113": [-0.63, -2.47, -2.15], "O117": [-2.67, -1.89, -0.52], "O127": [0.56, -1.0, 3.21], "O88": [-1.7, -2.4, 1.76], "Zn57": [-2.31, -1.27, -2.47], "O129": [3.36, 0.87, 0.96], "O85": [-2.83, 0.57, -2.3], "Hf171": [2.45, 2.81, 0.45], "O255": [0.42, 3.48, 1.66], "Ga15": [1.97, 1.28, -3.21], "O195": [2.95, -0.35, -2.73], "O140": [2.58, 0.6, 3.38], "O242": [1.02, -4.28, -0.19], "O187": [3.11, -1.95, 2.44], "O91": [2.15, -3.1, -2.54], "O212": [0.94, -1.83, -4.24], "O137": [-1.62, -4.71, -0.44], "Hf165": [2.38, -1.34, 4.36], "O252": [-0.69, -5.03, 2.1]}, "top, those over 0.1 Å from the start": {"H262": [0.0, 0.0, 0.0], "H261": [-0.27, -0.73, -0.49], "O190": [0.49, 0.88, 0.86], "O128": [2.28, -1.1, -0.35], "Hf144": [1.19, -1.25, -2.14], "O237": [0.32, 0.5, -2.8], "O113": [-0.6, -2.39, -2.05]}, "end, those over 0.1 Å from the start": {"H262": [-0.39, -0.42, -0.2], "H261": [-1.14, -0.4, -0.24], "O190": [0.75, 1.17, 0.99], "Hf179": [1.78, -0.47, 1.58], "O128": [2.19, -1.02, -0.4], "Hf144": [1.29, -1.28, -2.23], "O237": [0.36, 0.46, -2.81], "O97": [0.79, -2.46, 1.28], "Hf178": [-0.94, -2.93, 0.04], "O113": [-0.52, -2.33, -1.97], "Hf171": [2.3, 2.72, 0.54], "O195": [3.03, -0.32, -2.8]}}, "other_routes_in_r²SCAN": ["Its top lies 0.16 eV over the given one's."], "in_a_second_code_eV": {"about": "r²SCAN single points on the same structures, over the start and uncorrected.", "VASP 6.6.1": {"top": 0.45, "end": 0.0}, "our DFT code": {"top": 0.45, "end": -0.01}}, "run_times": ["r²SCAN relaxation in our DFT code (260 atoms): 120 s on 16 vCPUs (AMD EPYC).", "r²SCAN single point with a search for lower states in our DFT code, 4 runs (260 to 261 atoms): 162 to 270 s each on 32 vCPUs (AMD EPYC, Intel Xeon).", "searches for saddles and their ends with a learned potential, and not DFT (261 atoms): 26 s on one shared H100.", "r²SCAN single point in our DFT code, 4 runs (261 atoms): 80 to 158 s each on 16 vCPUs (AMD EPYC, Intel Xeon).", "r²SCAN relaxation of a reaction's end in our DFT code, 6 runs (261 atoms): 225 to 336 s each on 16 vCPUs (Intel Xeon).", "r²SCAN elastic band in our DFT code, 2 runs (261 atoms): 760 to 1,029 s each on 32 vCPUs (AMD EPYC, Intel Xeon).", "HSE06 relaxation in our DFT code (260 atoms): 395 s on 32 vCPUs (AMD EPYC).", "HSE06 single point with a search for lower states in our DFT code (260 atoms): 70 s on one H100.", "HSE06 relaxation of a reaction's end in our DFT code, 2 runs (261 atoms): 23 to 24 s each on one H200.", "HSE06 elastic band in our DFT code (261 atoms): 138 s on one H200.", "HSE06 single point with a search for lower states in our DFT code, 3 runs (261 atoms): 65 to 68 s each on one H200.", "HISS single point with a search for lower states in our DFT code, 4 runs (260 to 261 atoms): 84 to 98 s each on one H200.", "r²SCAN displacements of hydrogen in our DFT code, 3 runs (261 atoms): 506 to 692 s each on 16 vCPUs (AMD EPYC, Intel Xeon)."]}